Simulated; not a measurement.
{"film": "Ru", "face": "Ru(10-11)", "precursor": "Ru(dmpd)2", "co_reactants": ["H2O"], "abbreviations": {"dmpd": "2,4-dimethylpentadienyl, C7H11", "Hdmpd": "2,4-dimethyl-1,3-pentadiene, C7H12"}, "about": "A calculated cycle of thermal atomic layer deposition (ALD), in growth on one face of the film itself, so it says nothing of nucleation on another material. Its values are calculated, and use a measurement only where they say so. The precursor and the process may never have been tried, and volatility wasn't calculated. * marks an adsorbed species, (g) a gas and (s) a solid. Formulas show which atoms are joined, and no multiple bonds.", "caveat": "In rev-vdW-DF2's tests of this slab with Cl, CO and an adatom, a finer k-mesh than the energies' moved an energy of adsorption by up to 0.02 eV (1.0%), a wider cell (where the site was the same) by 0.008 eV (0.4%), and more held layers by 0.09 eV (4.8%), where the percentages are of those energies' mean size.", "series": ["Thermal ALD on Ru(10-11) with H2O, in which the metal's precursor changes", "Thermal ALD on Ru(10-11) from Ru(dmpd)2, in which the co-reactant changes", "Thermal ALD from Ru(dmpd)2 and H2O, in which the film or its face changes"], "conditions": "Ru(dmpd)2 at 10 Pa for 2 s, then H2O at 100 Pa for 10 s, each followed by 5 s in vacuum.", "method": {"slab": "The slab was cut from the crystal at rev-vdW-DF2's lattice (a = 2.711, c = 4.276 Å), and is 6.5 Å thick, with its lowest 50% of atoms held. In rev-vdW-DF2 its surface energy is 10% above that of the lowest face that was tried, (0001).", "dft": "Plane-wave PAW DFT in our DFT code. Each adsorbed fragment and each step was calculated alone on a slab about 11 to 14 Å wide. Learned potentials proposed poses and paths, and rev-vdW-DF2 gave the structures and the adsorbates' harmonic vibrations. r²SCAN+rVV10, optB88-vdW and RPBE are single points on those. optB88-vdW is close kin to rev-vdW-DF2, so their agreement shows little. RPBE has no dispersion, and can leave a molecule unbound on those structures, which acts as a false barrier to its landing, so its kinetics means little for bulky precursors.", "network": "The steps were listed by rule: the loss of each ligand, the scissions of small fragments, chosen transfers of H and of ligands, and the ways to volatile products. A step outside that list may be faster. A metal complex or silane that any of our cycles doses is taken only in the pose in which it lands, even where a step makes it on the face. Some have a form that is lower by 0.2 to about 2 eV, so such a step can be far too slow. A larger ligand breaks down only by the one or two routes that a rough search with the learned potential PET-MAD found easiest, and takes H in one order. That choice matters: for one Ru precursor, adding other cycles' carbon fragments cut the growth 7 to 600 times, and the precursor's own deposition thousands of times.", "rates": "Harmonic transition-state theory, on the adsorbates' own modes less a saddle's lowest, with those under 50 cm⁻¹ raised to that, and ideal gases with their full entropy. There's no tunnelling, and equivalent paths count once. Diffusion and a molecule's landing in its adsorbed state are assumed to have no barrier. An atom joins or leaves a solid, with no barrier, as a bare adatom. On a flat face a lone one usually lies well above the solid, so the last ligand may leave more easily at a real step or island. A metal atom can also do so with one of the face's O, as at a kink, and in a further run with one halogen. Either can give etching, which may or may not be real. Where DFT's layers of a compound film's own elements, or of Al or Zn, gather into islands, atoms also pass straight between those and the solids, which can speed etching as well as growth, though a step's values are a lone adatom's. Other atoms first have to leave theirs.", "simulation": "Our own mean-field rate equations, with 15 sites a nm² and nothing fitted to measurements, ran from the clean face for up to 100 cycles. Residues can go on building up for thousands, so even a growth that isn't marked as still changing may later fall, or stop. By-products never return, one with a metal, Si or B but no C or H leaves no faster than its vapour pressure in that functional allows (where it isn't also a reactant, and the calculated solids and 100 Pa of O2 can make it up; RPBE's is often many powers of ten above the others', and can give false etching), and the face keeps its structure. In a cycle, residues stay on top and block the face, and a solid that their chemical potentials favour is only noted. The precursor was also run by itself, on the steps that all its cycles on this face share, and once more with its metal's carbides, nitrides, oxides and phosphides free to grow and one atomic layer of the film within reach. Any carbon of its own can also become graphite, with no barrier, in a third such run, and in no other. In those three its own O, and its N except on a nitride, are crowded as its other fragments are. No other solid has a surface of its own, so the model can miss the growth of an oxide that ends a real window. The cycles ended sooner only where they repeated exactly, or were very slow to integrate. Any others are marked as still changing if their deposit varied by over 5% plus 0.005 atoms a nm² in the last 30, unless they swing. A swing's mean can depend on the time steps. Bare foreign adatoms that are under 1e-20 a site name no solid, unless the face also holds islands of them, or bare carbon chains.", "crowding": "A fragment's binding weakens as in DFT's layers of it, or of one with the same two or more atoms other than H, and steeply beyond the densest, which a small cell can make too sharp for a large ligand. Any other, and NH3, is raised by the layer's spreading pressure times its van der Waals footprint, and if it's volatile by at most its binding. Any attraction in DFT's layers is left out, unless single atoms gather into islands. A gas with a calculated vapour pressure counts as volatile above 1e-4 Pa, a sharp switch that can itself start or stop the growth. Only this cycle's own layers lend their curves, so another cycle on this face may crowd the same fragment differently. A molecule that may lie on top of the layer takes almost no room, so one that evaporates slowly can pile up past a layer. A metal complex's saddle is raised as its reactants are, and any other by the mean of its two sides. There are no hydrogen bonds between unlike species, so NH3 and H2O are hindered too much. In 5678 of our rev-vdW-DF2 calculations of a fragment or a saddle in a layer of another, made after this rule was chosen, the mean rise was 0.52 eV, and 0.80 eV by this rule, whose mean error was 0.50 eV (77% of the rises' mean size). 40% of those layers were of O, CO, Cl or F, and 75% on pure metals. A full layer can jam, since a step's products need their whole size in it, which can give a false lack of growth. Growth can be very sensitive to those sizes: making one residue 7% smaller cut one cycle's a hundredfold, and giving fragments that differ only in H their own sizes, in place of one, moved some onsets by over 200 K, in several functionals alike. The model also assumes that H crowds only H, that bare metal atoms crowd only each other, that a co-reactant's own O, N, halogen, Si, B, Al or Zn species crowd only each other (but for O beside a halide or oxide precursor), and that all the rest crowd each other. In DFT's layers those groups do crowd each other. The assumption stands in for a real layer's defects and for reactions on top of it, so the groups' amounts can add up to more than a real face holds. One further run has a single group. Where a layer was calculated in two cells, and its lone fragment binds more strongly in the wider one than in the narrower, that gain is left out, as is any smaller repulsion."}, "checks_against_measurements": ["This model missed our pass mark against published processes (70% of each outcome right, and temperatures within 50 K, better than guessing their median and 75% in order). So did an earlier version, whose cases guided its changes. It ran at its own doses, on flat faces, and is fitted to no case, but wasn't built blind to any. Growth counted, self-limited or not, at any temperature that the paper tried, unless one foreign solid stayed favoured. The figures are rev-vdW-DF2's. Its new cases are too few for a pass. Of 6 processes that grew the metal, it grew it in 3, but all of those are just old cases with one more dose. In 6 that grew an oxide or a nitride, it grew no metal, but nothing else either. For 7 precursors, its temperatures of decomposition were a mean 219 K from the published ones (42% of the absolute temperature; +162 K with its sign), or 120 K (23%; +40 K) if their carbon can become graphite, against 85 K for guessing their median. Many of the published ones are only upper bounds, and one is disputed. On the old cases, which are no test of the changes, it grew the metal in 19 of the 24 that did (RPBE in 4, and rev-vdW-DF2 in 2 if every adsorbate crowds every other), and wrongly in 3 of the 11 that didn't. It was off by 78 K (16%; +58 K) in 18 lowest reported temperatures of growth, against 47 K for guessing, and by 267 K (50%; +255 K) in 8 of decomposition, or 126 K (24%; +37 K) with graphite, against 86 K. Temperatures outside 50 to 650 °C count as those ends, and without graphite 9 of the 15 precursors didn't decompose below 650 °C. Most of the processes that grew the metal burn the ligands of Ru, Rh or Ir, and none confirms the model's growth from a chloride, or of a silicide or an aluminide.", "The model also missed our pass mark on published processes for Co, Cu, Ni, Pt, W and four nitrides, with no silicide or aluminide among them. They were listed beforehand, but the model was then changed after runs on closely related cycles, and a few weren't calculated. In rev-vdW-DF2 it grew the metal in 13 of 15 that did (7 if every adsorbate crowds every other, and 4 in RPBE), though two of those were only a Cu precursor's own decomposition. The count stayed at 13 until more of nitrogen's steps were added, which made it 14, but that came after these results had been seen, so the gain is no test. It grew the metal in just 2 of 12 more that had been set aside as poorer tests. It grew a conducting nitride in 2 of 10 that did, and only from 450 °C. Of 28 that gave an oxide, another nitride or nothing, it wrongly grew the conductor in 11 (4 with that crowding), and nothing in 14. With O₂ or O₃ as the only co-reactant, all 12 processes of Co, Cu, Ni and W really gave oxides, but it gave the metal in 7. It was off by a mean 122 K (23% of the absolute temperature; +89 K with its sign) in 11 lowest reported temperatures of growth, most of all on the nitrides, against 79 K for guessing their median. In 11 temperatures of decomposition, many only bounds and none on Cu or Ni, it was off by 264 K (51%; +264 K), or 135 K (26%; +84 K) with graphite, against 66 K. Those figures count as 650 °C the 2 that didn't grow below that, and the 7 that didn't decompose (1 with graphite).", "Against the tabulated enthalpies of 26 whole reactions of 12 precursors (halides, carbonyls and RuO₄), for each molecule of precursor, the mean absolute error was 1.57 eV (47% of the mean size) in rev-vdW-DF2, 1.59 (47%) in r²SCAN+rVV10, 1.94 (57%) in optB88-vdW and 1.76 (52%) in RPBE. Every one was too far uphill in every method, so the methods' spread doesn't show this error. VASP repeated three of them in all but RPBE, and was a further 0.05 to 0.36 eV uphill (2% to 13% of the error). In rev-vdW-DF2, 93 differences between them of over 0.3 eV (5.1 on average) were 15% off, and 95% had the right sign. So rev-vdW-DF2 missed our pass mark (0.5 eV and 15%). For 3 that burn two precursors' ligands, the mean absolute error was 5.53 eV (8.9% of the mean size) in rev-vdW-DF2, 4.46 (7.1%) in r²SCAN+rVV10, 5.67 (9.1%) in optB88-vdW and 4.88 (7.8%) in RPBE. So rev-vdW-DF2 missed our pass mark (the same).", "Against 15 barriers of small molecules on Ru, Rh, Ir and NiAl, derived from measurements (three are those of functionals that match molecular beams, one of them RPBE), the mean absolute error was 0.41 eV (46% of the mean size) in rev-vdW-DF2, 0.50 (55%) in r²SCAN+rVV10, 0.35 (39%) in optB88-vdW and 0.16 (18%) in RPBE. On average rev-vdW-DF2 put the 7 from the gas 0.56 eV (77%) too low, the 5 splittings on the surface 0.29 eV (31%) too low and the 3 recombinations 0.28 eV (22%) too high. In rev-vdW-DF2, 29 differences between them of over 0.2 eV (0.87 on average) were 58% off, and 86% had the right sign. So rev-vdW-DF2 missed our pass mark (0.2 eV and 25%, with differences under 50% off and 85% right in sign). RPBE met it. Trends between faces are barely tested. No measured case had a halogen, a precursor or a large ligand, or was on Mo or a silicide.", "Against 9 binding energies of H, O and small molecules on Ru, Rh and Ir, derived from measurements, the mean absolute error was 0.33 eV (29% of the mean size) in rev-vdW-DF2, 0.49 (43%) in r²SCAN+rVV10, 0.33 (29%) in optB88-vdW and 0.29 (25%) in RPBE. In rev-vdW-DF2, all of them were too strong. RPBE's error is mostly that of NH₃ and two alkanes, which it binds too weakly or not at all. In rev-vdW-DF2, 7 differences between them of over 0.2 eV (0.61 on average) were 25% off, and 100% had the right sign. So rev-vdW-DF2 missed our pass mark (0.2 eV and 25%, with differences under 50% off and 85% right in sign). Trends between faces are barely tested. No measured case had a halogen, a precursor or a large ligand, or was on Mo or a compound."], "this_network": {"fragments": 59, "steps": {"with a saddle": 79, "with no saddle on their lowest proposed path": 2, "with an estimated top": 4}, "layers": 11}, "how_steps_are_given": "Each functional's list is the reaction energy and the barrier (electronic, in eV), and log10 of the rate constant per second at 200, 300 and 400 °C. All are for the bare face, and count from reactants that lie apart, so crowding changes them. A rate is the constant times each reactant's coverage, and a landing's is for one site at its dose's pressure. The bonds and the prefactor are rev-vdW-DF2's, and the prefactor goes with the electronic barrier at 300 °C. The lists of fastest steps rank only scissions, chosen transfers and desorption, and not additions or most other reverse steps, which may be faster.", "cycle": {"simulation": "rev-vdW-DF2's at 325 °C", "outcome": "self-limited growth", "its last cycle's balance for each Ru atom, to two figures, without traces but with side reactions, which an endless supply of gas can make huge": "Ru(dmpd)2(g) + 21 H2O(g) → Ru(s) + 7.4 CO2(g) + 6.6 CO(g) + 32 H2(g)", "route": "One closed route along that cycle's net flows, for one unit of Ru. Others run beside it, so its net reaction needn't be the balance.", "net": {"reaction": "Ru(dmpd)2(g) + 28 H2O(g) → Ru(s) + 14 CO2(g) + 39 H2(g)", "electronic energy, and free energy at 200, 300 and 400 °C with each gas at 1 bar, in eV": {"rev-vdW-DF2": [13.73, -5.64, -8.24, -10.93], "r²SCAN+rVV10": [16.92, -2.45, -5.04, -7.74], "optB88-vdW": [12.26, -7.11, -9.71, -12.4], "RPBE": [12.03, -7.34, -9.93, -12.63]}, "agreement": "The functionals agree on the sign at 300 °C, where they differ by up to 4.89 eV, or 59% of its mean size.", "by_other_methods": {"about": "Enthalpy at 298 K, partly from measurement. The gases and the solid's free atoms are in each method, in Gaussians, with rev-vdW-DF2's vibrations. The atoms condense by their elements' measured enthalpies of sublimation (CRC Handbook, 2000), and a compound forms from its elements in rev-vdW-DF2. It has no spin–orbit coupling, whose lowering of a heavy atom would put deposition further downhill. No rate or simulation uses it. Against the tabulated enthalpies of 12 reductions of gaseous halides and oxides by H₂, the mean absolute error was 0.46 eV (20% of the mean size) in ωB97M-V, 0.55 (23%) in ωB97M(2) and 0.35 (15%) in CCSD(T). So ωB97M-V missed our pass mark (0.5 eV and 15%). On the 26 reactions by which the slabs' methods were checked, the mean absolute error was 0.72 eV (21% of the mean size) in ωB97M-V, 0.85 (25%) in ωB97M(2) and 0.32 (9.4%) in CCSD(T). On the 3 that burn ligands, the mean absolute error was 1.68 eV (2.7% of the mean size) in ωB97M-V, 1.68 (2.7%) in ωB97M(2) and 0.32 (2.1%) in CCSD(T) (on the 1 that gave a value). No scored case had Rh or Ir.", "enthalpy_at_25_°C_eV": {"CCSD(T)": 12.51, "ωB97M-V": 12.09, "ωB97M(2)": 11.84}}}, "doses": [{"dose": "Ru(dmpd)2", "sum": "Ru(dmpd)2(g) + 8 O* → Ru(s) + 4 CO2(g) + 11 H2(g) + 10 C*", "steps": [{"step": "Ru(dmpd)2(g) → Ru(dmpd)2*", "rev-vdW-DF2": [-1.82, 0.0, 3.7, 3.6, 3.6], "r²SCAN+rVV10": [-2.33, 0.0, 3.7, 3.6, 3.6], "optB88-vdW": [-1.81, 0.0, 3.7, 3.6, 3.6], "RPBE": [0.68, 0.68, -8.0, -6.7, -5.8]}, {"step": "Ru(dmpd)2* → Ru(dmpd)* + dmpd*", "note": "Its top isn't a converged saddle, but is held where a learned potential's was.", "rev-vdW-DF2": [-3.9, 0.19, 11.2, 11.5, 11.7], "r²SCAN+rVV10": [-4.23, 0.12, 11.9, 12.1, 12.2], "optB88-vdW": [-3.63, 0.23, 10.7, 11.1, 11.3], "RPBE": [-2.94, 9.6, 10.1, 10.5], "log10_prefactor": 13.1}, {"step": "Ru(dmpd)* → Ru* + dmpd*", "note": "Its lowest proposed path had no saddle. Any further barrier is the height of a pose on that path over the lowest one.", "rev-vdW-DF2": [-0.09, 9.2, 9.9, 10.4], "r²SCAN+rVV10": [-0.05, 0.47, 8.6, 9.4, 9.9], "optB88-vdW": [0.02, 0.47, 8.7, 9.4, 10.0], "RPBE": [0.01, 0.58, 7.5, 8.4, 9.1], "log10_prefactor": 13.5}, {"step": "dmpd* → CH3C(CH2)CC(CH2)CH3* + H*", "times": "2", "rev-vdW-DF2": [0.29, 11.2, 11.5, 11.8], "r²SCAN+rVV10": [-0.45, 0.31, 10.9, 11.4, 11.7], "optB88-vdW": [-0.39, 10.7, 11.2, 11.5], "RPBE": [-0.42, 0.33, 10.8, 11.2, 11.6], "bonds_at_the_saddle": "C–H 1.63 Å", "log10_prefactor": 14.1}, {"step": "CH3C(CH2)CC(CH2)CH3* → CH3C(CH)CC(CH2)CH3* + H*", "times": "2", "rev-vdW-DF2": [-0.51, 0.24, 11.6, 11.9, 12.2], "r²SCAN+rVV10": [-0.66, 0.24, 11.6, 11.9, 12.1], "optB88-vdW": [-0.36, 0.27, 11.3, 11.7, 11.9], "RPBE": [-0.45, 0.27, 11.3, 11.7, 11.9], "bonds_at_the_saddle": "C–H 1.58 Å", "log10_prefactor": 14.0}, {"step": "CH3C(CH)CC(CH2)CH3* → CH3C(CH)CC(CH)CH3* + H*", "times": "2", "rev-vdW-DF2": [-0.42, 0.43, 10.0, 10.7, 11.1], "r²SCAN+rVV10": [-0.48, 0.47, 9.6, 10.3, 10.8], "optB88-vdW": [-0.37, 0.46, 9.7, 10.4, 10.9], "RPBE": [0.5, 9.3, 10.1, 10.6], "bonds_at_the_saddle": "C–H 1.54 Å", "log10_prefactor": 14.5}, {"step": "CH3C(CH)CC(CH)CH3* → CH3C(C)CC(CH)CH3* + H*", "times": "2", "rev-vdW-DF2": [-0.3, 0.63, 8.2, 9.1, 9.8], "r²SCAN+rVV10": [0.67, 7.8, 8.8, 9.5], "optB88-vdW": [-0.24, 0.67, 7.7, 8.8, 9.5], "RPBE": [-0.24, 0.7, 7.4, 8.5, 9.3], "bonds_at_the_saddle": "C–H 1.66 Å", "log10_prefactor": 14.7}, {"step": "CH3C(C)CC(CH)CH3* → CH3C(C)CH* + CH3CC*", "times": "2", "rev-vdW-DF2": [-0.5, 0.79, 5.6, 7.0, 8.0], "r²SCAN+rVV10": [-0.58, 0.81, 5.4, 6.8, 7.8], "optB88-vdW": [0.89, 4.6, 6.1, 7.2], "RPBE": [-0.58, 0.91, 4.3, 5.9, 7.1], "bonds_at_the_saddle": "C–C 1.92 Å", "log10_prefactor": 13.9}, {"step": "CH3C(C)CH* → CH3CC* + CH*", "times": "2", "rev-vdW-DF2": [-0.68, 0.59, 7.0, 8.0, 8.8], "r²SCAN+rVV10": [-0.74, 0.63, 6.6, 7.7, 8.5], "optB88-vdW": [-0.68, 0.64, 6.5, 7.6, 8.4], "RPBE": [-0.66, 0.66, 6.3, 7.4, 8.2], "bonds_at_the_saddle": "C–C 1.84 Å", "log10_prefactor": 13.2}, {"step": "CH3CC* → CH3C* + C*", "times": "4", "rev-vdW-DF2": [-0.88, 0.58, 7.5, 8.5, 9.3], "r²SCAN+rVV10": [-1.04, 0.55, 7.8, 8.8, 9.5], "optB88-vdW": [-0.75, 0.69, 6.4, 7.6, 8.5], "RPBE": [-0.71, 0.67, 6.7, 7.8, 8.7], "bonds_at_the_saddle": "C–C 1.88 Å", "log10_prefactor": 13.7}, {"step": "CH3C* → CH2C* + H*", "times": "4", "rev-vdW-DF2": [0.04, 0.61, 7.1, 8.0, 8.7], "r²SCAN+rVV10": [-0.03, 0.6, 7.2, 8.1, 8.8], "optB88-vdW": [0.12, 0.67, 6.4, 7.5, 8.2], "RPBE": [0.21, 0.72, 5.9, 7.1, 7.9], "bonds_at_the_saddle": "C–H 1.66 Å", "log10_prefactor": 13.4}, {"step": "CH2C* → CHC* + H*", "times": "4", "rev-vdW-DF2": [-0.31, 0.39, 10.2, 10.7, 11.1], "r²SCAN+rVV10": [0.37, 10.4, 10.9, 11.2], "optB88-vdW": [-0.2, 0.46, 9.4, 10.0, 10.5], "RPBE": [-0.21, 0.46, 9.4, 10.1, 10.5], "bonds_at_the_saddle": "C–H 1.52 Å", "log10_prefactor": 14.1}, {"step": "CHC* → C2* + H*", "times": "4", "rev-vdW-DF2": [0.4, 1.44, -0.4, 2.0, 3.7], "r²SCAN+rVV10": [0.31, 1.44, -0.4, 2.0, 3.7], "optB88-vdW": [0.47, 1.51, -1.2, 1.3, 3.1], "RPBE": [0.49, 1.49, -1.0, 1.5, 3.3], "bonds_at_the_saddle": "C–H 1.46 Å", "log10_prefactor": 14.6}, {"step": "C2* + O* → CCO*", "times": "4", "rev-vdW-DF2": [0.18, 1.66, -4.6, -1.5, 0.6], "r²SCAN+rVV10": [0.36, 1.82, -6.3, -2.9, -0.6], "optB88-vdW": [0.07, 1.6, -3.9, -1.0, 1.1], "RPBE": [-0.18, 1.67, -4.7, -1.6, 0.6], "bonds_at_the_saddle": "C–O 1.85 Å", "log10_prefactor": 13.1}, {"step": "CCO* → CO* + C*", "times": "4", "rev-vdW-DF2": [-0.98, 0.49, 8.1, 8.9, 9.5], "r²SCAN+rVV10": [-1.14, 0.44, 8.6, 9.3, 9.8], "optB88-vdW": [-0.84, 0.61, 6.8, 7.8, 8.6], "RPBE": [-0.78, 0.59, 7.0, 8.0, 8.7], "bonds_at_the_saddle": "C–C 1.67 Å", "log10_prefactor": 13.2}, {"step": "CO* + O* → CO2*", "times": "4", "rev-vdW-DF2": [1.28, 1.52, -3.3, -0.5, 1.5], "r²SCAN+rVV10": [1.24, 1.58, -4.0, -1.0, 1.0], "optB88-vdW": [1.27, 1.46, -2.7, 0.1, 2.0], "RPBE": [1.4, 1.51, -3.2, -0.4, 1.6], "bonds_at_the_saddle": "C–O 1.68 Å", "log10_prefactor": 12.9}, {"step": "CO2* → CO2(g)", "times": "4", "rev-vdW-DF2": [0.86, 0.86, 7.4, 9.0, 10.1], "r²SCAN+rVV10": [1.14, 1.14, 4.4, 6.5, 8.0], "optB88-vdW": [0.79, 0.79, 8.1, 9.6, 10.6], "RPBE": [-0.15, 0.0, 13.0, 13.1, 13.1], "log10_prefactor": 16.5}, {"step": "CH* → C* + H*", "times": "2", "rev-vdW-DF2": [-0.12, 0.9, 5.1, 6.6, 7.6], "r²SCAN+rVV10": [-0.23, 0.88, 5.3, 6.8, 7.8], "optB88-vdW": [-0.03, 1.01, 4.0, 5.7, 6.8], "RPBE": [-0.03, 0.97, 4.4, 6.0, 7.1], "bonds_at_the_saddle": "C–H 1.47 Å", "log10_prefactor": 14.5}, {"step": "2 H* → H2*, with no saddle by assumption", "times": "11", "note": "Many starts of H2* fell apart as they relaxed on the learned potential PET-MAD, so the simulation lets it split and rejoin with no saddle, beside any path that has one. DFT didn't test that.", "reaction_energy_eV": {"rev-vdW-DF2": 0.81, "r²SCAN+rVV10": 0.92, "optB88-vdW": 0.74, "RPBE": 0.74}}, {"step": "H2* → H2(g)", "times": "11", "rev-vdW-DF2": [0.53, 0.53, 9.0, 9.9, 10.5], "r²SCAN+rVV10": [0.68, 0.68, 7.4, 8.6, 9.4], "optB88-vdW": [0.47, 0.47, 9.6, 10.4, 10.9], "RPBE": [0.32, 0.32, 11.3, 11.8, 12.1], "log10_prefactor": 14.6}, {"step": "Ru* → Ru(s)", "reaction_energy_eV": {"rev-vdW-DF2": -0.82, "r²SCAN+rVV10": -0.86, "optB88-vdW": -0.75, "RPBE": -0.7}}]}, {"dose": "H2O", "sum": "28 H2O(g) + 10 C* → 10 CO2(g) + 28 H2(g) + 8 O*", "steps": [{"step": "H2O(g) → H2O*", "times": "28", "rev-vdW-DF2": [-0.65, 0.0, 5.3, 5.2, 5.2], "r²SCAN+rVV10": [-0.78, 0.0, 5.3, 5.2, 5.2], "optB88-vdW": [-0.66, 0.0, 5.3, 5.2, 5.2], "RPBE": [-0.26, 0.0, 5.3, 5.2, 5.1]}, {"step": "CO2* → CO2(g)", "times": "10", "values": "as above"}, {"step": "H2* → H2(g)", "times": "28", "values": "as above"}, {"step": "H2O* + O* → 2 OH*", "times": "28", "rev-vdW-DF2": [-0.23, 0.38, 8.0, 8.6, 9.0], "r²SCAN+rVV10": [-0.36, 0.35, 8.3, 8.8, 9.2], "optB88-vdW": [-0.21, 0.35, 8.3, 8.8, 9.2], "RPBE": [0.07, 0.53, 6.4, 7.3, 7.9], "bonds_at_the_saddle": "O–H 1.05 Å, H–O 1.48 Å", "log10_prefactor": 11.9}, {"step": "OH* → H* + O*", "times": "56", "rev-vdW-DF2": [-0.59, 0.73, 6.9, 7.9, 8.7], "r²SCAN+rVV10": [-0.61, 0.83, 5.9, 7.1, 8.0], "optB88-vdW": [-0.55, 0.77, 6.4, 7.6, 8.4], "RPBE": [-0.6, 0.74, 6.8, 7.8, 8.6], "bonds_at_the_saddle": "O–H 1.35 Å", "log10_prefactor": 14.4}, {"step": "C* + O* → CO*", "times": "10", "rev-vdW-DF2": [0.78, 2.29, -10.9, -6.7, -3.7], "r²SCAN+rVV10": [0.95, 2.45, -12.6, -8.1, -4.9], "optB88-vdW": [0.69, 2.28, -10.8, -6.6, -3.6], "RPBE": [0.52, 2.25, -10.5, -6.4, -3.4], "bonds_at_the_saddle": "C–O 1.76 Å", "log10_prefactor": 13.4}, {"step": "CO* + O* → CO2*", "times": "10", "values": "as above"}, {"step": "2 H* → H2*, with no saddle by assumption", "times": "28", "values": "as above"}]}]}, "competing_reactions": {"fastest_steps_of_each_reactant_and_ligand": {"Ru(dmpd)2*": [{"step": "Ru(dmpd)2* → Ru(dmpd)* + dmpd*", "values": "as above"}, {"step": "Ru(dmpd)2* + H* → Ru(dmpd)* + Hdmpd*", "note": "Its top isn't a converged saddle, but is held where a learned potential's was.", "rev-vdW-DF2": [-3.29, 9.3, 9.9, 10.3], "r²SCAN+rVV10": [-3.5, 0.3, 9.7, 10.2, 10.6], "optB88-vdW": [-3.22, 0.36, 9.1, 9.7, 10.1], "RPBE": [-2.6, 0.53, 7.2, 8.1, 8.8], "log10_prefactor": 12.8}, {"step": "Ru(dmpd)2* → Ru(CH3C(CH2)CC(CH2)CH3)(dmpd)* + H*", "rev-vdW-DF2": [-3.65, 0.74, 6.5, 7.5, 8.3], "r²SCAN+rVV10": [-3.91, 0.74, 6.4, 7.5, 8.2], "optB88-vdW": [-3.28, 0.87, 5.1, 6.4, 7.3], "RPBE": [-2.51, 0.93, 4.4, 5.8, 6.8], "bonds_at_the_saddle": "C–H 1.44 Å", "log10_prefactor": 14.0}, {"step": "Ru(dmpd)2* → Ru(dmpd)2(g)", "rev-vdW-DF2": [1.82, 1.82, -2.0, 1.4, 3.8], "r²SCAN+rVV10": [2.33, 2.33, -7.4, -3.0, 0.0], "optB88-vdW": [1.81, 1.81, -1.9, 1.5, 3.9], "RPBE": [-0.68, 0.0, 13.0, 13.1, 13.1], "log10_prefactor": 17.4}], "H2O*": [{"step": "H2O* → H2O(g)", "rev-vdW-DF2": [0.65, 0.65, 8.6, 9.6, 10.3], "r²SCAN+rVV10": [0.78, 0.78, 7.3, 8.5, 9.4], "optB88-vdW": [0.66, 0.66, 8.5, 9.6, 10.2], "RPBE": [0.26, 0.26, 12.8, 13.1, 13.1], "log10_prefactor": 15.4}, {"step": "H2O* + O* → 2 OH*", "values": "as above"}, {"step": "H2O* → OH* + H*", "rev-vdW-DF2": [-0.82, 0.63, 7.2, 8.0, 8.6], "r²SCAN+rVV10": [-0.97, 0.66, 6.9, 7.8, 8.4], "optB88-vdW": [-0.76, 0.68, 6.7, 7.6, 8.3], "RPBE": [-0.52, 0.87, 4.7, 5.9, 6.8], "bonds_at_the_saddle": "O–H 1.27 Å", "log10_prefactor": 13.6}], "dmpd*": [{"step": "dmpd* → CH3C(CH2)CC(CH2)CH3* + H*", "values": "as above"}]}, "the_precursor_alone": {"about": "One dose and purge of the precursor on the clean face at 400 °C, in rev-vdW-DF2's simulation.", "gases_given_off_less_taken_up_per_nm2": {"H2(g)": 7.4, "Ru(dmpd)2(g)": -0.67}, "left_on_each_nm2": {"C*": 3.3, "C2*": 3.1}, "one_of_its_routes": "Ru(dmpd)2(g) → Ru(s) + 11 H2(g) + 4 C2* + 6 C*", "steps": [{"step": "Ru(dmpd)2(g) → Ru(dmpd)2*", "values": "as above"}, {"step": "Ru(dmpd)2* → Ru(dmpd)* + dmpd*", "values": "as above"}, {"step": "Ru(dmpd)* → Ru* + dmpd*", "values": "as above"}, {"step": "dmpd* → CH3C(CH2)CC(CH2)CH3* + H*", "times": "2", "values": "as above"}, {"step": "CH3C(CH2)CC(CH2)CH3* → CH3C(CH)CC(CH2)CH3* + H*", "times": "2", "values": "as above"}, {"step": "CH3C(CH)CC(CH2)CH3* → CH3C(CH)CC(CH)CH3* + H*", "times": "2", "values": "as above"}, {"step": "CH3C(CH)CC(CH)CH3* → CH3C(C)CC(CH)CH3* + H*", "times": "2", "values": "as above"}, {"step": "CH3C(C)CC(CH)CH3* → CH3C(C)CH* + CH3CC*", "times": "2", "values": "as above"}, {"step": "CH3C(C)CH* → CH3CC* + CH*", "times": "2", "values": "as above"}, {"step": "CH3CC* → CH3C* + C*", "times": "4", "values": "as above"}, {"step": "CH3C* → CH2C* + H*", "times": "4", "values": "as above"}, {"step": "CH2C* → CHC* + H*", "times": "4", "values": "as above"}, {"step": "CHC* → C2* + H*", "times": "4", "values": "as above"}, {"step": "CH* → C* + H*", "times": "2", "values": "as above"}, {"step": "2 H* → H2*, with no saddle by assumption", "times": "11", "values": "as above"}, {"step": "H2* → H2(g)", "times": "11", "values": "as above"}, {"step": "Ru* → Ru(s)", "values": "as above"}]}, "by_thermodynamics": {"about": "Each reactant's most favourable overall reaction by itself or with the film, whatever its rate, among the calculated solids and this network's gases, by rev-vdW-DF2's free energy at 300 °C.", "Ru(dmpd)2": {"reaction": "Ru(dmpd)2(g) → Ru(s) + 17/2 C(s) + 11/2 CH4(g)", "electronic energy, and free energy at 200, 300 and 400 °C with each gas at 1 bar, in eV": {"rev-vdW-DF2": [-5.66, -8.75, -9.32, -9.88], "r²SCAN+rVV10": [-5.77, -8.85, -9.43, -9.98], "optB88-vdW": [-5.76, -8.85, -9.42, -9.97], "RPBE": [-5.35, -8.43, -9.01, -9.56]}, "agreement": "The functionals agree on the sign at 300 °C, where they differ by up to 0.42 eV, or 5% of its mean size."}, "H2O": "none"}, "decomposition_in_the_gas": {"method": "Single points in Gaussian bases in our DFT code, on PBE0-D3(BJ) structures, for the single steps that a search with the learned potential OrbMol-v2 found likeliest. Saddles have transition-state theory's rates, and bonds that break without one a ceiling, from rejoining at every collision. The rates are for 10 Pa of the vapour in 100 Pa of N2, and are forward ones alone, so less is lost where the products rejoin. Surfaces, chains and routes of several steps aren't counted, and can be far faster. Against 5 measured rates of silanes' and aluminium alkyls' eliminations at high pressure, the rates were off by a mean factor of 18.1 in ωB97M-V, 19.8 in PBE0-D3(BJ) and 86.0 in r²SCAN-D4. As free-energy barriers, in ωB97M-V, 8 differences between them of over 0.2 eV (0.68 on average) were 29% off, and 100% had the right sign. So ωB97M-V missed our pass mark (tenfold, with differences under 50% off and 85% right in sign). No transition metal's rate was checked, nor the slowing at low pressure. These rates aren't in the simulation.", "Ru(dmpd)2": {"fastest_at_400_°C": "Ru(dmpd)2 → Ru(CH3C(CH2)CHC(CH2)CH2) + Hdmpd", "log10 of a ceiling on the calculated channels' forward rate per second at 200, 300 and 400 °C": {"ωB97M-V": [-21.6, -14.0, -8.7], "PBE0-D3(BJ)": [-21.3, -13.8, -8.5], "r²SCAN-D4": [-21.9, -14.2, -8.9], "ωB97M(2)": [-26.0, -18.2, -12.5], "CCSD(T)": [-24.2, -16.2, -10.5]}}, "H2O": {"fastest_at_400_°C": "H2O → OH + H", "log10 of a ceiling on the calculated channels' forward rate per second at 200, 300 and 400 °C": {"ωB97M-V": [-45.4, -36.0, -29.4], "PBE0-D3(BJ)": [-44.1, -35.0, -28.5], "r²SCAN-D4": [-44.1, -34.9, -28.5], "ωB97M(2)": [-45.7, -36.3, -29.6], "CCSD(T)": [-45.7, -36.3, -29.6]}}}}, "simulated_growth": {"about": "Simulated every 25 °C. Growth is the metal's atoms a nm² in the last cycle, and counts from 0.15. It's unlimited, as in chemical vapour deposition, if it's over 30 or if a dose of the precursor by itself still deposits over a quarter as much after 200 to 1,900 s of it, on the shared steps, which lack any traps or routes that this cycle's add. That deposit may then still be changing, by tenfold or more. What one reactant deposits otherwise is named at about that share, and etching is a net loss of the metal. Such rates assume an endless supply of gas. Self-limited growth needn't be saturated, since the cycle may clear the residues that stop a reactant by itself. A window is where growth is self-limited, the metal's share of the deposit is within 9 at.% of the film's, the precursor doesn't go on depositing with its residues, and no foreign solid is named. One is named only if it's favoured at the end of every dose (in unlimited growth, of the precursor's), among the elements and the incomplete set of compounds, nearly all binary, that were calculated. The face also has to hold over one atom a nm² of each of its foreign elements, even if only in whole ligands, so a solid may be favoured within a window too. Of several, the one that gains most for each of its atoms is named, though another may be more stable. All four functionals put every checked deposition from a halide, a carbonyl or RuO4 too far uphill, by about half of its enthalpy's mean size, so a lack of growth, or etching, may be false even where they agree.", "doubt": "The precursor's carbon has no sink in the model's main runs, so any that stays shuts the face, and limits the growth by assumption. A lack of deposition by the precursor alone, or a window's upper end, is therefore no sign that it's stable. In the other limit, if its carbon can also become graphite with no barrier, which may be too easy, the precursor alone first goes on depositing at 125 °C in rev-vdW-DF2. Only bare C atoms and chains become graphite, so any other fragments can jam the face, and delay that by over 100 K. Whether rev-vdW-DF2 has a window rests on which adsorbates are assumed to crowd each other.", "rev-vdW-DF2": {"outcomes": {"50 to 150 °C": "no growth of Ru, with solid C favoured", "175 to 200 °C": "self-limited growth, with solid C favoured", "225 to 650 °C": "self-limited growth"}, "°C": [100, 150, 200, 250, 300, 350, 400], "Ru in a cycle": [0, 0.013, 0.44, 0.67, 0.83, 0.92, 1.0], "Ru from the precursor alone, with no sink for its carbon": [0, 0, 0, 0, 0, 0, 0], "Ru from the precursor alone, if its residues can form solids, and its carbon graphite, with no barrier": [0, 1.6, 660, 5300, 4200, 1500, 520], "C left in broken ligands by its first dose": [19, 20, 14, 11, 9.4, 9.2, 9.4], "at_150_°C_where_the_cycles_give_no_growth": {"left_on_each_nm2": {"O*": 9.6, "CH3C(C)CH*": 4.4, "H*": 1.1, "CH3CC*": 0.35}, "most_limiting_step": "CH* + O* → HCO*, in the dose and purge of H2O. Its barrier on the bare face is 1.90 eV. Made ten times faster both ways, it raises the growth a few cycles later from 0.013 to 0.032, the most of 21 tried that pile up no residue. Over the last 20 of 200 more cycles the mean growth is 0.031 with that haste, and 0.013 without."}}, "r²SCAN+rVV10": {"outcomes": {"50 to 175 °C": "no growth of Ru, with solid C favoured", "200 to 225 °C": "self-limited growth, with solid C favoured", "250 to 650 °C": "self-limited growth"}, "°C": [100, 150, 200, 250, 300, 350, 400], "Ru in a cycle": [0, 0, 0.26, 1.1, 1.2, 1.5, 1.6], "Ru from the precursor alone, with no sink for its carbon": [0, 0, 0, 0, 0, 0, 0], "Ru from the precursor alone, if its residues can form solids, and its carbon graphite, with no barrier": [0, 1.4, 1.5, 470, 12000, 28000, 15000], "C left in broken ligands by its first dose": [19, 20, 21, 18, 15, 14, 13], "at_175_°C_where_the_cycles_give_no_growth": {"left_on_each_nm2": {"O*": 9.7, "CH3C(C)CH*": 4.9, "H*": 3.9, "CH*": 0.19}, "most_limiting_step": "CH* + O* → HCO*, in the dose and purge of H2O. Its barrier on the bare face is 2.04 eV. Made ten times faster both ways, it raises the growth a few cycles later from 0.011 to 0.032, the most of 23 tried that pile up no residue. Over the last 20 of 200 more cycles the mean growth is 0.032 with that haste, and 0.011 without."}}, "optB88-vdW": {"outcomes": {"50 to 125 °C": "no growth of Ru, with solid C favoured", "150 to 175 °C": "self-limited growth, with solid C favoured", "200 to 650 °C": "self-limited growth"}, "°C": [100, 150, 200, 250, 300, 350, 400], "Ru in a cycle": [0, 0.23, 0.6, 0.74, 0.76, 0.86, 0.98], "Ru from the precursor alone, with no sink for its carbon": [0, 0, 0, 0, 0, 0, 0], "Ru from the precursor alone, if its residues can form solids, and its carbon graphite, with no barrier": [0, 1.4, 59, 2500, 28000, 50000, 26000], "C left in broken ligands by its first dose": [19, 18, 15, 11, 8.6, 7.7, 7.6], "at_125_°C_where_the_cycles_give_no_growth": {"left_on_each_nm2": {"O*": 10, "CH3CC*": 4.2, "CH3C(C)CH*": 1.3, "H*": 0.2}, "most_limiting_step": "CH* + O* → HCO*, in the dose and purge of H2O. Its barrier on the bare face is 1.81 eV. Made ten times faster both ways, it raises the growth a few cycles later from 0.0021 to 0.0046, the most of 20 tried that pile up no residue. Over the last 20 of 200 more cycles the mean growth is 0.0056 with that haste, and 0.0021 without."}}, "RPBE": {"outcomes": {"50 to 650 °C": "no growth of Ru"}, "°C": [100, 150, 200, 250, 300, 350, 400], "Ru in a cycle": [0, 0, 0, 0, 0, 0, 0], "Ru from the precursor alone, with no sink for its carbon": [0, 0, 0, 0, 0, 0, 0], "Ru from the precursor alone, if its residues can form solids, and its carbon graphite, with no barrier": [0, 0, 0, 0, 0, 0, 0], "C left in broken ligands by its first dose": [0, 0, 0, 0, 0, 0, 0], "at_400_°C_where_the_cycles_give_no_growth": {"left_on_each_nm2": {"O*": 8.8}, "most_limiting_step": "Ru(dmpd)2* → Ru(dmpd)* + dmpd*, in the dose and purge of Ru(dmpd)2. Its barrier on the bare face is 0.34 eV. Made ten times faster both ways, it raises the growth a few cycles later from 1.1e-07 to 1.1e-06, the most of 24 tried that pile up no residue. Over the last 20 of 200 more cycles the mean growth is 1.1e-06 with that haste, and 1.1e-07 without."}}, "rev-vdW-DF2, if every adsorbate crowds every other": {"50 to 525 °C": "no growth of Ru, with solid C favoured", "550 °C": "self-limited growth, with solid C favoured", "575 to 650 °C": "no growth of Ru"}}, "one_simulated_cycle": {"about": "Cycle 4 of rev-vdW-DF2's simulation at 325 °C, on each nm². Only the largest amounts are given.", "doses": [{"dose": "Ru(dmpd)2", "gases_given_off_less_taken_up": {"H2(g)": 8.8, "CO(g)": 5.7, "CO2(g)": 1.4, "Ru(dmpd)2(g)": -0.87, "H2O(g)": 0.7}, "left_after_its_purge": {"C*": 5.0, "O*": 1.3}}, {"dose": "H2O", "gases_given_off_less_taken_up": {"H2(g)": 19, "H2O(g)": -19, "CO2(g)": 5.0, "CO(g)": 0.027}, "left_after_its_purge": {"O*": 10}}]}, "simulated_window_up_to_400_°C": {"rev-vdW-DF2": "225 to 400 °C", "r²SCAN+rVV10": "250 to 400 °C", "optB88-vdW": "200 to 400 °C", "RPBE": "none", "agreement": "The functionals disagree on whether there is one.", "rev-vdW-DF2, if every adsorbate crowds every other": "none", "what the precursor's own deposition leaves of each window if its carbon can also become graphite with no barrier": {"rev-vdW-DF2": "none", "r²SCAN+rVV10": "none", "optB88-vdW": "none"}, "caveat": "Within rev-vdW-DF2's window, a long dose of the precursor by itself favours solid C. It might go on decomposing on that solid, which the model can't show, so a real window may end far lower.", "solids_within_a_cycle": "At 325 °C rev-vdW-DF2 favours solid C after Ru(dmpd)2, by 0.60 eV an atom; and RuO2 after H2O, by 0.11 eV an atom. The model keeps such atoms on top, for another dose to remove, so a real film may be less pure, or that solid.", "self-limited growth, without the window's other conditions": {"rev-vdW-DF2": "175 to 400 °C", "r²SCAN+rVV10": "200 to 400 °C", "optB88-vdW": "150 to 400 °C", "RPBE": "none"}}}